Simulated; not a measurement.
{"material": "amorphous SiO₂/largely crystalline HfO₂ with an oxide layer of 75% Zr and 25% Ta", "family": "dipole layers between amorphous silica and largely crystalline hafnia", "design": {"dopant": "Zr", "codopant": "Ta", "share": 25}, "added_cations_1e14_per_cm2": {"Ta": 1.81, "Zr": 5.44}, "method": "Learned potentials made this structure. NEP89 quenched the two films, and PET-MAD relaxed them, and then, with every mass set to 25 u, melted the middle of the stack at 5000 K, held it at 3200 K for 4.5 ps, cooled it to 1400 K in 9 ps and then to 100 K, and relaxed it. r²SCAN at 500 eV (PAW, Γ point, dipole correction) then relaxed it for up to 12 steps, towards 0.12 eV/Å. Atoms tagged 0 stayed where the potentials put them, and those tagged 2 moved as one body. The undoped stacks' and crystalline oxides' values were calculated beforehand in the DFT code, with the same PAW files. A threshold shift is the vacuum step of a blank, which is the same stack with a layer of HfO₂, less this stack's.", "check_against_measurements": "This method missed its check: for six elements, differences between mean shifts were 0.32 V off, where 0.25 was allowed and predicting no change gives 0.44. That supports a large change's direction, and not its size. The other quantities are unchecked. No measured shift was compared for Zr.", "limits": "There is no silicon channel, gate metal or fixed charge, and the layer was put at the interface by hand. The potentials have no explicit long-range electrostatics. PET-MAD's energies favour large dipoles more than r²SCAN's do, so it probably exaggerates differences between layers. The slab's free faces can set its gap. The melt's height is fixed by an assumed volume for each oxide, which the added thickness mostly repeats.", "note": "This is one small glass. Its step scatters from glass to glass by 0.6 to 1.2 V, depending on the layer, so only the mean of many is a prediction. A state's shares are as the DFT code divides it among the atoms, and another division would give other shares.", "zero_of_the_shifts": "The blank only adds HfO₂ to HfO₂, which should shift nothing, yet its vacuum step lies 0.26 ± 0.05 V from that of the stack with no layer, for an unknown cause. So the zero of these shifts is unsure by about that much, and those from the blank were mostly more negative than the measured ones. This layer's mean shift is negative from the blank and positive from the stack with no layer, so the calculation doesn't show which way it moves a threshold.", "threshold_shift_of_all_cells_V": {"mean": -0.126, "standard_error": 0.059, "cells": 127, "mean_from_the_stack_with_no_layer": 0.139}, "r2SCAN": {"vacuum_step_hafnia_less_silica_eV": -1.846, "slab_gap_eV": 4.072, "highest_filled_state_shares": {"O": 0.96, "Si": 0.03, "Hf": 0.01, "Ta": 0.0, "Zr": 0.01}, "lowest_empty_state_shares": {"O": 0.35, "Si": 0.0, "Hf": 0.05, "Ta": 0.38, "Zr": 0.21}, "threshold_shift_V": 0.238, "largest_force_left_eV_per_angstrom": 0.994, "dopants": {"Ta": {"effective_coordination_number": 4.44, "oxygen_bond_angstrom": 1.926, "share_of_its_oxygens_on_Si": 0.0, "share_of_its_oxygens_on_Hf": 0.38}, "Zr": {"effective_coordination_number": 5.11, "oxygen_bond_angstrom": 2.063, "share_of_its_oxygens_on_Si": 0.27, "share_of_its_oxygens_on_Hf": 0.62}}, "Si_O_Si_bridges": 45, "oxygens_on_one_Si": 7, "O_O_bonds": 0}, "structure_from_the_learned_potentials": {"cell_angstrom": [10.5, 10.5, 29.0], "elements": "O O O Si O Si O Si O O O Si Si O Si O Si O O Si O O O Si Si O O O Si Si O Si O Si O Si O Si O Si O O Si O Si O O O O Si O O O O O O O O O O Si O Si O Si O O O O O Si O Hf Hf O Hf O O O O O O Hf O Hf Hf O Hf O Hf O O O O O Hf Hf Hf O O Hf O Hf O O O O Hf Hf O O O Hf O O O Hf O O Hf O O O Hf O O O O O O Hf O Hf O O O Hf O O Hf O O Hf O O O Ta O O O O Zr O O Zr O O O Zr O Ta O O O O Zr Zr O Zr", "tags": "1110100110100011111010010000001110010101011001001011010100111100100011102221121221221211112211121112121211212121221211222122212121112122121212211111111111111111111111111", "positions_angstrom": [[2.792, 5.656, 9.813], [6.879, 2.022, 11.125], [4.722, 0.598, 9.817], [3.048, 6.274, 8.368], [6.878, 4.794, 12.127], [3.704, 4.766, 5.902], [3.866, 1.414, 7.413], [5.587, 1.072, 11.152], [0.136, 8.711, 11.905], [5.513, 8.206, 5.288], [3.435, 5.073, 12.179], [8.765, 9.824, 6.22], [5.03, 0.634, 8.23], [2.208, 0.648, 5.464], [1.705, 9.007, 11.633], [6.112, 8.592, 9.796], [5.659, 7.317, 8.926], [8.152, 8.563, 11.344], [8.677, 1.595, 9.66], [8.962, 6.721, 6.412], [3.574, 6.627, 14.298], [8.94, 5.704, 7.691], [10.147, 10.12, 5.376], [2.681, 6.307, 12.923], [7.987, 1.631, 8.207], [7.657, 6.452, 5.441], [0.04, 3.918, 8.848], [5.44, 9.821, 7.338], [5.764, 9.775, 5.731], [8.961, 4.293, 8.488], [6.062, 10.168, 11.844], [6.547, 8.7, 11.368], [0.985, 1.36, 9.23], [3.611, 1.467, 5.812], [2.461, 5.691, 5.299], [6.433, 4.685, 10.549], [8.666, 0.412, 7.41], [7.779, 4.195, 13.351], [1.766, 6.825, 7.546], [0.856, 10.24, 9.064], [6.324, 6.992, 7.485], [7.83, 4.346, 9.72], [3.372, 4.408, 10.689], [6.371, 1.542, 8.28], [6.106, 6.777, 5.88], [9.098, 0.446, 11.951], [8.414, 3.063, 7.558], [5.112, 5.533, 5.476], [1.916, 9.449, 10.064], [1.471, 6.856, 5.937], [5.999, 6.123, 9.948], [9.916, 9.719, 9.641], [4.819, 0.511, 5.136], [8.356, 2.755, 12.894], [8.879, 8.308, 6.816], [4.933, 3.93, 10.385], [3.632, 4.993, 7.523], [3.628, 3.132, 5.49], [2.602, 7.707, 12.071], [10.15, 2.758, 11.192], [9.428, 9.526, 11.189], [5.93, 7.703, 12.49], [1.202, 9.896, 5.882], [1.726, 8.403, 5.403], [8.62, 1.945, 11.332], [1.096, 9.805, 7.487], [4.09, 7.516, 8.566], [7.354, 10.024, 5.404], [7.045, 4.361, 14.832], [2.189, 3.29, 10.496], [0.69, 2.818, 9.94], [10.402, 6.494, 5.67], [4.06, 9.356, 23.43], [9.317, 9.352, 23.442], [5.207, 0.603, 23.864], [3.109, 9.439, 19.758], [10.036, 5.915, 18.281], [0.281, 2.351, 22.046], [7.346, 5.334, 17.895], [5.533, 5.855, 22.045], [5.203, 4.106, 23.859], [8.465, 0.777, 15.952], [4.056, 5.853, 23.43], [8.063, 2.352, 21.859], [3.122, 2.972, 16.541], [1.398, 0.603, 22.328], [4.677, 5.935, 18.378], [0.559, 7.738, 18.326], [0.664, 0.754, 16.353], [8.411, 5.859, 19.701], [0.284, 9.353, 22.047], [8.058, 5.855, 21.859], [1.656, 0.744, 20.181], [1.655, 4.06, 20.209], [1.835, 2.35, 18.102], [1.393, 7.602, 22.324], [3.374, 6.028, 16.362], [3.06, 2.369, 19.797], [1.925, 7.245, 16.952], [2.767, 0.608, 23.803], [0.433, 0.645, 18.43], [10.46, 7.598, 23.857], [3.143, 5.789, 19.759], [5.203, 7.604, 23.861], [4.169, 7.711, 19.913], [4.253, 9.618, 14.302], [8.021, 0.604, 23.821], [5.686, 4.053, 18.423], [4.058, 2.353, 23.432], [2.211, 4.43, 15.48], [2.806, 5.85, 21.841], [6.952, 2.351, 18.278], [1.394, 4.101, 22.325], [2.812, 9.364, 21.842], [1.228, 5.766, 13.316], [5.538, 9.356, 22.051], [8.369, 2.399, 19.742], [4.643, 4.256, 16.571], [2.764, 4.105, 23.798], [9.315, 2.349, 23.442], [0.278, 5.85, 22.042], [6.928, 7.562, 19.951], [8.018, 7.604, 23.816], [6.648, 4.104, 22.341], [10.46, 4.1, 23.86], [4.241, 0.662, 20.063], [2.811, 2.351, 21.842], [5.085, 7.295, 16.329], [2.764, 7.605, 23.793], [6.922, 0.522, 20.189], [8.354, 9.314, 19.685], [9.466, 7.684, 19.907], [9.312, 5.85, 23.441], [7.106, 9.444, 17.948], [8.017, 4.103, 23.815], [8.067, 9.361, 21.86], [0.423, 4.091, 18.447], [10.464, 0.6, 23.862], [1.67, 7.415, 20.028], [6.653, 0.605, 22.345], [4.426, 2.239, 18.105], [5.537, 2.354, 22.052], [6.648, 7.604, 22.342], [10.082, 4.274, 16.26], [6.952, 4.163, 20.179], [4.503, 1.687, 12.187], [8.372, 9.176, 16.12], [9.111, 5.089, 13.894], [4.514, 9.525, 18.167], [3.299, 1.709, 15.156], [9.691, 9.337, 17.878], [3.48, 0.694, 13.496], [9.803, 2.392, 18.268], [6.888, 9.015, 15.092], [5.549, 7.788, 18.34], [2.019, 10.284, 12.584], [9.769, 9.436, 14.794], [2.327, 4.978, 18.023], [5.712, 0.656, 18.599], [9.432, 0.529, 19.866], [10.028, 0.821, 14.956], [1.692, 9.504, 18.38], [9.484, 4.141, 19.98], [8.643, 7.294, 16.223], [0.405, 2.282, 14.075], [8.375, 5.298, 16.045], [0.459, 4.26, 14.342], [4.276, 4.028, 19.962], [5.244, 8.022, 14.332]]}, "structure_after_r2SCAN": {"cell_angstrom": [10.5, 10.5, 29.0], "elements": "O O O Si O Si O Si O O O Si Si O Si O Si O O Si O O O Si Si O O O Si Si O Si O Si O Si O Si O Si O O Si O Si O O O O Si O O O O O O O O O O Si O Si O Si O O O O O Si O Hf Hf O Hf O O O O O O Hf O Hf Hf O Hf O Hf O O O O O Hf Hf Hf O O Hf O Hf O O O O Hf Hf O O O Hf O O O Hf O O Hf O O O Hf O O O O O O Hf O Hf O O O Hf O O Hf O O Hf O O O Ta O O O O Zr O O Zr O O O Zr O Ta O O O O Zr Zr O Zr", "tags": "1110100110100011111010010000001110010101011001001011010100111100100011102221121221221211112211121112121211212121221211222122212121112122121212211111111111111111111111111", "positions_angstrom": [[2.742, 5.575, 9.764], [6.882, 1.849, 11.269], [4.727, 0.555, 9.81], [3.048, 6.274, 8.368], [6.758, 4.547, 12.021], [3.704, 4.766, 5.902], [3.866, 1.414, 7.413], [5.497, 0.994, 11.215], [0.018, 8.394, 11.629], [5.513, 8.206, 5.288], [3.53, 4.981, 12.023], [8.765, 9.824, 6.22], [5.03, 0.634, 8.23], [2.208, 0.648, 5.464], [1.556, 8.862, 11.458], [6.136, 8.599, 9.718], [5.654, 7.309, 8.903], [8.042, 8.596, 11.368], [8.653, 1.592, 9.674], [8.962, 6.721, 6.412], [3.22, 6.653, 13.924], [8.94, 5.704, 7.691], [10.147, 10.12, 5.376], [2.523, 6.17, 12.519], [7.987, 1.631, 8.207], [7.657, 6.452, 5.441], [0.04, 3.918, 8.848], [5.44, 9.821, 7.338], [5.764, 9.775, 5.731], [8.961, 4.293, 8.488], [5.923, 10.076, 11.887], [6.438, 8.661, 11.314], [0.914, 1.355, 9.186], [3.611, 1.467, 5.812], [2.461, 5.691, 5.299], [6.382, 4.629, 10.435], [8.666, 0.412, 7.41], [7.697, 4.08, 13.245], [1.766, 6.825, 7.546], [0.792, 10.241, 9.018], [6.324, 6.992, 7.485], [7.823, 4.316, 9.696], [3.398, 4.304, 10.554], [6.371, 1.542, 8.28], [6.106, 6.777, 5.88], [9.213, 0.391, 11.966], [8.414, 3.063, 7.558], [5.112, 5.533, 5.476], [1.859, 9.437, 9.959], [1.471, 6.856, 5.937], [5.968, 6.09, 9.908], [9.835, 9.748, 9.592], [4.819, 0.511, 5.136], [8.531, 2.659, 12.928], [8.879, 8.308, 6.816], [4.934, 3.824, 10.169], [3.632, 4.993, 7.523], [3.628, 3.132, 5.49], [2.536, 7.605, 11.728], [10.152, 2.768, 11.18], [9.38, 9.412, 11.115], [5.748, 7.547, 12.252], [1.202, 9.896, 5.882], [1.726, 8.403, 5.403], [8.612, 1.89, 11.299], [1.096, 9.805, 7.487], [4.09, 7.516, 8.566], [7.354, 10.024, 5.404], [7.026, 4.153, 14.712], [2.193, 3.198, 10.443], [0.681, 2.805, 9.895], [10.402, 6.494, 5.67], [3.683, 9.251, 22.811], [8.94, 9.246, 22.823], [4.83, 0.498, 23.245], [2.741, 9.377, 19.135], [9.639, 5.732, 17.601], [-0.096, 2.246, 21.426], [7.01, 5.373, 17.359], [5.155, 5.75, 21.426], [4.826, 4.001, 23.24], [8.3, 0.704, 15.173], [3.679, 5.747, 22.81], [7.686, 2.246, 21.24], [2.774, 2.931, 16.029], [1.021, 0.498, 21.708], [4.303, 5.866, 17.802], [0.142, 7.657, 17.676], [0.383, 0.576, 15.718], [8.048, 5.749, 19.115], [-0.094, 9.248, 21.428], [7.681, 5.75, 21.239], [1.307, 0.63, 19.568], [1.294, 3.964, 19.604], [1.472, 2.207, 17.526], [1.016, 7.497, 21.704], [3.096, 5.923, 15.832], [2.718, 2.302, 19.209], [1.575, 7.042, 16.464], [2.39, 0.503, 23.184], [0.088, 0.552, 17.795], [10.083, 7.492, 23.238], [2.745, 5.7, 19.138], [4.825, 7.498, 23.242], [3.761, 7.633, 19.325], [3.8, 9.701, 13.707], [7.644, 0.498, 23.202], [5.351, 4.006, 17.835], [3.68, 2.247, 22.813], [2.032, 4.321, 14.754], [2.429, 5.744, 21.222], [6.603, 2.272, 17.668], [1.017, 3.996, 21.706], [2.435, 9.259, 21.223], [1.059, 5.515, 12.603], [5.161, 9.251, 21.431], [8.01, 2.288, 19.126], [4.336, 4.189, 16.007], [2.386, 3.999, 23.179], [8.938, 2.244, 22.823], [-0.099, 5.745, 21.423], [6.552, 7.49, 19.423], [7.64, 7.499, 23.196], [6.271, 3.999, 21.722], [10.083, 3.995, 23.241], [3.884, 0.581, 19.464], [2.433, 2.246, 21.222], [4.728, 7.294, 15.837], [2.387, 7.5, 23.174], [6.55, 0.441, 19.572], [7.98, 9.258, 19.081], [9.078, 7.584, 19.198], [8.935, 5.744, 22.822], [6.753, 9.378, 17.378], [7.64, 3.997, 23.196], [7.69, 9.256, 21.24], [0.089, 3.927, 17.834], [10.087, 0.495, 23.243], [1.229, 7.24, 19.392], [6.275, 0.499, 21.726], [4.084, 2.238, 17.598], [5.16, 2.248, 21.432], [6.27, 7.499, 21.723], [10.029, 4.088, 15.686], [6.601, 4.069, 19.58], [4.305, 1.654, 12.098], [8.153, 9.201, 15.523], [8.966, 5.12, 13.555], [4.144, 9.453, 17.582], [3.438, 1.41, 15.095], [9.316, 9.362, 17.281], [2.896, 0.894, 13.245], [9.424, 2.272, 17.637], [6.58, 8.958, 14.65], [5.196, 7.721, 17.806], [1.553, 10.133, 12.46], [9.549, 9.306, 14.169], [2.032, 4.732, 17.387], [5.328, 0.597, 17.977], [9.086, 0.447, 19.288], [9.893, 0.673, 14.182], [1.296, 9.366, 17.786], [9.128, 4.025, 19.365], [8.615, 7.341, 15.765], [0.824, 2.017, 13.583], [8.406, 5.338, 15.69], [0.292, 4.02, 13.668], [3.923, 3.979, 19.402], [4.833, 8.144, 13.931]]}, "run_times": ["melt and quench of 2 cells with the learned potential PET-MAD, 64 runs (169 atoms): 3,575 to 5,745 s each on 4 vCPUs (AMD EPYC).", "r²SCAN relaxation, 128 runs (169 atoms): 101 to 1,097 s each on 16 vCPUs (AMD EPYC, Intel Xeon).", "HSE06 single point, 4 runs (169 atoms): 649 to 826 s each on 16 vCPUs (AMD EPYC, Intel Xeon)."]}